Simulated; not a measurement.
{"material": "amorphous Ga₂Ti₂O₇ on monolayer MoSe₂", "family": "amorphous insulators on monolayer channels", "design": {"channel": "MoSe2", "host": "Ga", "guest": "Ti", "share": 0.5, "nitrogen": 0}, "what": "one periodic stack of amorphous Ga₂Ti₂O₇ and monolayer MoSe₂, with two interfaces", "formula": "Ga24Mo12Ti24H8O88Se24", "method": "A stack is periodic, with one perfect trigonal prismatic sheet of 12 formula units between the two faces of a film of the insulator. The film was melted and quenched alone by the learned potential PET-MAD, with every mass set to 25 u, and four hydrogens on each face, which extra anions balance (two H₂O in an oxide). Restraints kept it within 21 Å, the anions apart, and each hydrogen on an anion near its face. That potential, with D3's dispersion, laid the sheet on the film and set the stack's height. Then r²SCAN+rVV10 relaxed its atoms for up to about eight steps at Γ, and r²SCAN at one other k-point lined up the sheet and the film's middle by the potentials at their atoms. The insulator's edges are medians over 6 cells of the glass alone, which PET-MAD quenched and r²SCAN relaxed. They are from PBE0 with 1/ε∞ of exact exchange, in one snapshot of PET-MAD's zero-point and 300 K vibrations. The sheet is cut from the 2H crystal, as r²SCAN+rVV10 relaxes that. Its edges are the free sheet's in HSE06, each moved as spin–orbit coupling moves r²SCAN's. The code is our DFT code, but for the crystal, the spin–orbit shifts and the glass's ε∞, which are VASP's.", "check_against_measurements": {"summary": "This method failed its check, against 20 barriers for holes by photoemission on MoS₂ and WS₂ of one or more layers. A change of insulator was 1.31 eV off (root mean square), where 0.5 was allowed and predicting no change gives 1.28. The values were 1.0 eV off, and the worst, one each of TiO₂ and ZnO, 2.5 eV. Three changes of channel on silica were 0.95 eV off, against 0.57. Six conduction edges by internal photoemission were from 0.4 eV too low to 1.4 eV too high. These figures are from before hydrogen was tethered to the anions in the melt. The channel's gap, which the barrier for electrons subtracts, is unchecked, as are the density, the permittivity and the bonds.", "properties": {}}, "caveats": ["The barriers rest on the dipoles of the film's faces, which the potential and the assumed amount of hydrogen set, and the standard errors leave that out. The potential feels no long-range field, and nothing keeps a film unpolarised. So a stack's barriers are for the film's middle, between faces whose own can differ by 2 eV. An insulator that is grown on a sheet may meet it quite differently, and its screening of the sheet's gap isn't included.", "A stack has a gap if r²SCAN gives it over 0.3 eV at its one k-point. The others are averaged in, and the mean is unsound if they are the majority.", "By our own rule, a cell is partly crystallised if its cations' strongest Bragg peak is over half a perfect crystal's. Glassy ones have 0.15 to 0.4 of it, and some lie between.", "The hybrid's gaps of these glasses can miss those of real films by about 2 eV either way. Silica's is 9.9 eV against a measured 8.9 (Afanas'ev and Stesmans, 2000).", "The quick quench leaves defects in some films, such as molecules of water, or silicon with under four anions."], "this_stack": {"electron_barrier_ev": 0.601, "hole_barrier_ev": 2.963, "r2scan_gap_at_one_k_point_ev": 1.447}, "mean_of_all_stacks": {"electron_barrier_ev": 0.623, "hole_barrier_ev": 2.94, "percent_with_a_gap": 100.0}, "partly_crystallised": false, "strongest_bragg_peak_of_the_cations": 0.243, "closest_pair_across_without_hydrogen": {"atoms": "Se–O", "angstrom": 3.05}, "hydrogens_on_no_anion": 0, "oxygens_with_two_or_more_hydrogens": 2, "quench_ps": 15.3, "structure_from_learned_potential": {"lattice_angstrom": [[11.46, 0.0, 0.0], [-5.73, 9.924, 0.0], [0.0, 0.0, 24.127]], "sites_fractional": [["Mo", 0.1714, 0.6605, 0.0739], ["Se", 0.8367, 0.3271, 0.0038], ["Se", 0.8357, 0.3272, 0.1412], ["Mo", 0.3371, 0.9945, 0.0726], ["Se", 0.0069, 0.6616, 0.0051], ["Se", 0.0032, 0.6615, 0.1414], ["Mo", 0.1692, 0.1599, 0.0712], ["Se", 0.8377, 0.8271, 0.0027], ["Se", 0.836, 0.827, 0.1392], ["Mo", 0.3373, 0.4931, 0.0724], ["Se", 0.0025, 0.1614, 0.0032], ["Se", 0.0028, 0.1581, 0.1405], ["Mo", 0.5047, 0.8271, 0.0726], ["Se", 0.1687, 0.4919, 0.0058], ["Se", 0.1707, 0.4921, 0.1418], ["Mo", 0.5035, 0.3271, 0.0717], ["Se", 0.1709, 0.9935, 0.0029], ["Se", 0.1701, 0.9951, 0.1401], ["Mo", 0.6697, 0.6603, 0.071], ["Se", 0.3374, 0.3275, 0.0028], ["Se", 0.3355, 0.3251, 0.1396], ["Mo", 0.8361, 0.9937, 0.0715], ["Se", 0.5026, 0.6602, 0.0029], ["Se", 0.5041, 0.6596, 0.1407], ["Mo", 0.6698, 0.16, 0.0723], ["Se", 0.3377, 0.8279, 0.0054], ["Se", 0.3387, 0.8285, 0.1416], ["Mo", 0.8374, 0.4942, 0.0723], ["Se", 0.5029, 0.1595, 0.0038], ["Se", 0.5033, 0.1616, 0.141], ["Mo", 0.0045, 0.8279, 0.0722], ["Se", 0.6714, 0.4934, 0.0028], ["Se", 0.6695, 0.4944, 0.1402], ["Mo", 0.0022, 0.3255, 0.0732], ["Se", 0.6693, 0.9936, 0.0033], ["Se", 0.6711, 0.9939, 0.1409], ["O", 0.597, 0.4516, 0.7349], ["Ga", 0.1789, 0.1631, 0.4059], ["Ti", 0.4924, 0.4771, 0.7945], ["Ti", 0.0543, 0.5543, 0.4446], ["Ti", 0.2134, 0.0426, 0.7132], ["O", 0.4515, 0.5225, 0.4255], ["Ti", 0.2943, 0.2728, 0.5264], ["O", 0.4713, 0.4066, 0.5091], ["O", 0.3485, 0.314, 0.796], ["O", 0.3158, 0.9408, 0.7366], ["O", 0.6297, 0.2759, 0.8854], ["Ti", 0.943, 0.3903, 0.7704], ["O", 0.699, 0.6047, 0.5651], ["O", 0.9253, 0.792, 0.3603], ["O", 0.2413, 0.3195, 0.3563], ["O", 0.1242, 0.7933, 0.8317], ["O", 0.2801, 0.9127, 0.4132], ["O", 0.9928, 0.1071, 0.8611], ["O", 0.6234, 0.0486, 0.6909], ["O", 0.8114, 0.3996, 0.8], ["Ti", 0.5808, 0.1504, 0.833], ["Ga", 0.7959, 0.8197, 0.3229], ["Ga", 0.6233, 0.7148, 0.5543], ["Ga", 0.1691, 0.2278, 0.8147], ["O", 0.2489, 0.3702, 0.5708], ["Ga", 0.4348, 0.9399, 0.6852], ["Ti", 0.7985, 0.8539, 0.7537], ["O", 0.798, 0.4574, 0.3475], ["O", 0.5064, 0.6265, 0.6134], ["O", 0.975, 0.1374, 0.4057], ["Ti", 0.3113, 0.5028, 0.3821], ["O", 0.1358, 0.1434, 0.695], ["Ti", 0.5428, 0.9652, 0.5522], ["Ga", 0.8283, 0.0649, 0.3589], ["O", 0.3191, 0.7189, 0.7931], ["O", 0.0895, 0.9749, 0.4548], ["O", 0.8694, 0.8506, 0.8235], ["O", 0.7126, 0.326, 0.6676], ["O", 0.8924, 0.0037, 0.3006], ["O", 0.7237, 0.3917, 0.5422], ["O", 0.2, 0.8926, 0.5492], ["Ga", 0.2566, 0.5547, 0.8415], ["O", 0.1996, 0.6894, 0.489], ["O", 0.4082, 0.5814, 0.3229], ["Ti", 0.7573, 0.3143, 0.3893], ["O", 0.6478, 0.7539, 0.4807], ["O", 0.1704, 0.2515, 0.4716], ["O", 0.2115, 0.6439, 0.8995], ["O", 0.5972, 0.2566, 0.4286], ["O", 0.859, 0.2376, 0.7205], ["Ti", 0.9378, 0.7807, 0.6588], ["Ti", 0.5808, 0.7242, 0.4142], ["O", 0.6746, 0.899, 0.5748], ["O", 0.7222, 0.532, 0.4469], ["O", 0.7529, 0.1715, 0.3526], ["Ga", 0.0989, 0.8713, 0.3956], ["O", 0.7188, 0.1144, 0.8211], ["Ti", 0.8902, 0.4992, 0.6552], ["Ti", 0.0512, 0.9364, 0.5264], ["Ga", 0.8534, 0.9907, 0.5904], ["O", 0.4268, 0.7367, 0.4152], ["Ga", 0.7365, 0.4494, 0.8597], ["O", 0.1987, 0.5951, 0.595], ["O", 0.9856, 0.5156, 0.7145], ["O", 0.6353, 0.8545, 0.7666], ["O", 0.4855, 0.0689, 0.3465], ["O", 0.8901, 0.5718, 0.8944], ["Ga", 0.5508, 0.5453, 0.3049], ["O", 0.5338, 0.4047, 0.6383], ["O", 0.5163, 0.3897, 0.3562], ["O", 0.4791, 0.9881, 0.4826], ["O", 0.1584, 0.5116, 0.4037], ["O", 0.4241, 0.5872, 0.8205], ["Ti", 0.8374, 0.3142, 0.5277], ["O", 0.435, 0.7873, 0.5515], ["O", 0.9851, 0.8457, 0.7302], ["O", 0.3551, 0.2027, 0.4373], ["O", 0.207, 0.3731, 0.8713], ["O", 0.7991, 0.1585, 0.4873], ["O", 0.9664, 0.5358, 0.5203], ["O", 0.1569, 0.0354, 0.3514], ["O", 0.8941, 0.1321, 0.6351], ["O", 0.5442, 0.1999, 0.764], ["O", 0.4101, 0.7673, 0.6842], ["Ga", 0.3044, 0.312, 0.2855], ["O", 0.4245, 0.1998, 0.5613], ["O", 0.968, 0.7471, 0.5187], ["O", 0.4294, 0.9947, 0.8516], ["O", 0.8776, 0.0285, 0.7387], ["O", 0.1761, 0.1779, 0.2476], ["O", 0.4577, 0.4214, 0.2512], ["O", 0.9393, 0.0292, 0.5213], ["O", 0.1803, 0.0979, 0.5628], ["Ti", 0.7657, 0.1958, 0.6465], ["O", 0.799, 0.5907, 0.6685], ["O", 0.0171, 0.3304, 0.5256], ["Ti", 0.3049, 0.0506, 0.5988], ["O", 0.6722, 0.6498, 0.3626], ["O", 0.755, 0.767, 0.6841], ["Ga", 0.4578, 0.7137, 0.7552], ["Ga", 0.3488, 0.8173, 0.4519], ["Ti", 0.9661, 0.174, 0.4794], ["O", 0.376, 0.1489, 0.673], ["O", 0.9125, 0.3706, 0.6085], ["Ga", 0.809, 0.577, 0.5154], ["Ga", 0.8257, 0.6132, 0.3829], ["O", 0.9975, 0.869, 0.2485], ["Ti", 0.552, 0.2929, 0.7025], ["O", 0.4985, 0.5885, 0.7235], ["O", 0.9263, 0.8806, 0.6014], ["Ga", 0.0643, 0.0286, 0.2857], ["O", 0.7038, 0.8845, 0.3732], ["Ga", 0.4288, 0.0893, 0.4272], ["O", 0.1639, 0.0555, 0.794], ["Ti", 0.1183, 0.4094, 0.5937], ["O", 0.6895, 0.7054, 0.2648], ["O", 0.8864, 0.3837, 0.4433], ["O", 0.0683, 0.2849, 0.7728], ["Ti", 0.1041, 0.7043, 0.5524], ["Ti", 0.0242, 0.209, 0.7025], ["Ga", 0.7251, 0.0522, 0.7536], ["Ti", 0.526, 0.3922, 0.428], ["O", 0.0738, 0.4985, 0.8237], ["Ga", 0.3059, 0.8684, 0.8064], ["Ga", 0.5685, 0.3868, 0.5663], ["Ga", 0.0352, 0.878, 0.8066], ["Ga", 0.3813, 0.6834, 0.6161], ["O", 0.1185, 0.3689, 0.6648], ["Ga", 0.0498, 0.6228, 0.8654], ["O", 0.0129, 0.6731, 0.6221], ["O", 0.0189, 0.6722, 0.4093], ["Ti", 0.6086, 0.5758, 0.6705], ["O", 0.1547, 0.9353, 0.6521], ["O", 0.6216, 0.5099, 0.8433], ["O", 0.4281, 0.9774, 0.6095], ["O", 0.6903, 0.1504, 0.5775], ["H", 0.0515, 0.8268, 0.2514], ["H", 0.5822, 0.0933, 0.3446], ["H", 0.7191, 0.7212, 0.2266], ["H", 0.4775, 0.1317, 0.3221], ["H", 0.941, 0.0094, 0.8509], ["H", 0.2748, 0.7227, 0.9204], ["H", 0.9297, 0.1381, 0.8527], ["H", 0.1324, 0.3436, 0.8966]]}, "structure_after_r2scan": {"lattice_angstrom": [[11.46, 0.0, 0.0], [-5.73, 9.924, 0.0], [0.0, 0.0, 24.127]], "sites_fractional": [["Mo", 0.1855, 0.6338, 0.0752], ["Se", 0.8517, 0.3008, 0.005], ["Se", 0.8504, 0.3008, 0.1428], ["Mo", 0.3518, 0.969, 0.0743], ["Se", 0.0205, 0.6345, 0.0062], ["Se", 0.0177, 0.6347, 0.1432], ["Mo", 0.1852, 0.1342, 0.0732], ["Se", 0.8527, 0.8012, 0.0037], ["Se", 0.8493, 0.7995, 0.1402], ["Mo", 0.3516, 0.4663, 0.0735], ["Se", 0.0188, 0.1359, 0.0047], ["Se", 0.0183, 0.1326, 0.1427], ["Mo", 0.52, 0.8012, 0.0735], ["Se", 0.1838, 0.4665, 0.0062], ["Se", 0.1859, 0.4661, 0.1436], ["Mo", 0.5183, 0.3007, 0.073], ["Se", 0.1856, 0.9674, 0.0044], ["Se", 0.1847, 0.9685, 0.1427], ["Mo", 0.6837, 0.633, 0.0719], ["Se", 0.3518, 0.3006, 0.0038], ["Se", 0.3514, 0.2998, 0.1418], ["Mo", 0.8516, 0.9681, 0.0728], ["Se", 0.5167, 0.6335, 0.0037], ["Se", 0.518, 0.6329, 0.1415], ["Mo", 0.6842, 0.1338, 0.0736], ["Se", 0.3525, 0.8023, 0.007], ["Se", 0.3539, 0.8022, 0.1431], ["Mo", 0.8515, 0.4679, 0.0737], ["Se", 0.5175, 0.1333, 0.0045], ["Se", 0.5185, 0.1356, 0.1429], ["Mo", 0.0191, 0.8013, 0.0735], ["Se", 0.6853, 0.4665, 0.0039], ["Se", 0.684, 0.4681, 0.142], ["Mo", 0.0177, 0.3002, 0.0746], ["Se", 0.685, 0.9681, 0.0041], ["Se", 0.6861, 0.9678, 0.1425], ["O", 0.5978, 0.4645, 0.7326], ["Ga", 0.1714, 0.1693, 0.4073], ["Ti", 0.4859, 0.4822, 0.7914], ["Ti", 0.0523, 0.5599, 0.4442], ["Ti", 0.2118, 0.052, 0.7136], ["O", 0.4505, 0.5269, 0.4195], ["Ti", 0.2898, 0.2777, 0.5261], ["O", 0.4661, 0.4127, 0.5062], ["O", 0.3417, 0.318, 0.7897], ["O", 0.3132, 0.9497, 0.7359], ["O", 0.6236, 0.2867, 0.8848], ["Ti", 0.9366, 0.396, 0.7708], ["O", 0.6924, 0.6095, 0.5607], ["O", 0.917, 0.797, 0.3649], ["O", 0.2369, 0.3249, 0.356], ["O", 0.1218, 0.8017, 0.832], ["O", 0.2732, 0.9177, 0.4166], ["O", 0.9921, 0.1147, 0.861], ["O", 0.6182, 0.0541, 0.6901], ["O", 0.8052, 0.4074, 0.7995], ["Ti", 0.5773, 0.1621, 0.8322], ["Ga", 0.8152, 0.8417, 0.3166], ["Ga", 0.6171, 0.7206, 0.55], ["Ga", 0.1651, 0.2341, 0.8141], ["O", 0.2475, 0.3785, 0.571], ["Ga", 0.4294, 0.9446, 0.6844], ["Ti", 0.7916, 0.859, 0.754], ["O", 0.7894, 0.4587, 0.3475], ["O", 0.5057, 0.6358, 0.6113], ["O", 0.9739, 0.1454, 0.4075], ["Ti", 0.305, 0.5042, 0.3774], ["O", 0.1283, 0.147, 0.6943], ["Ti", 0.5384, 0.9716, 0.5524], ["Ga", 0.8306, 0.0743, 0.3587], ["O", 0.316, 0.7289, 0.7936], ["O", 0.0813, 0.9806, 0.4569], ["O", 0.8642, 0.859, 0.8233], ["O", 0.7086, 0.3335, 0.6668], ["O", 0.9133, 0.0335, 0.3019], ["O", 0.7186, 0.3973, 0.5398], ["O", 0.193, 0.8985, 0.5507], ["Ga", 0.2501, 0.5603, 0.8409], ["O", 0.1964, 0.6955, 0.4895], ["O", 0.4043, 0.6025, 0.3211], ["Ti", 0.7496, 0.3181, 0.3907], ["O", 0.645, 0.7569, 0.4762], ["O", 0.1655, 0.2597, 0.473], ["O", 0.2045, 0.6443, 0.8996], ["O", 0.5912, 0.2607, 0.4309], ["O", 0.8534, 0.2431, 0.7201], ["Ti", 0.9349, 0.7865, 0.6594], ["Ti", 0.5793, 0.7313, 0.4091], ["O", 0.6703, 0.9043, 0.5722], ["O", 0.713, 0.5358, 0.444], ["O", 0.7507, 0.1771, 0.3548], ["Ga", 0.0915, 0.8743, 0.3987], ["O", 0.7147, 0.1253, 0.82], ["Ti", 0.8874, 0.5052, 0.6543], ["Ti", 0.0453, 0.9416, 0.5281], ["Ga", 0.8468, 0.9943, 0.5912], ["O", 0.4336, 0.753, 0.4157], ["Ga", 0.7313, 0.4599, 0.8596], ["O", 0.1955, 0.6011, 0.5947], ["O", 0.9806, 0.52, 0.7138], ["O", 0.629, 0.8609, 0.7663], ["O", 0.485, 0.056, 0.3542], ["O", 0.8857, 0.5865, 0.8919], ["Ga", 0.5511, 0.5914, 0.2913], ["O", 0.5313, 0.4142, 0.6365], ["O", 0.4787, 0.3476, 0.3555], ["O", 0.4753, 0.9958, 0.4842], ["O", 0.1601, 0.5203, 0.4038], ["O", 0.4139, 0.5892, 0.8167], ["Ti", 0.8332, 0.3219, 0.5274], ["O", 0.4307, 0.7918, 0.5503], ["O", 0.9758, 0.8447, 0.7315], ["O", 0.3453, 0.2051, 0.4423], ["O", 0.2056, 0.3788, 0.869], ["O", 0.7949, 0.1658, 0.4874], ["O", 0.9618, 0.5422, 0.5203], ["O", 0.1534, 0.0382, 0.356], ["O", 0.8875, 0.1369, 0.635], ["O", 0.5412, 0.2117, 0.7626], ["O", 0.405, 0.7724, 0.6833], ["Ga", 0.3521, 0.3112, 0.2972], ["O", 0.4208, 0.209, 0.5613], ["O", 0.964, 0.7522, 0.5185], ["O", 0.4262, 0.0071, 0.8499], ["O", 0.8714, 0.0341, 0.739], ["O", 0.232, 0.1745, 0.2554], ["O", 0.4708, 0.4427, 0.2512], ["O", 0.9356, 0.0369, 0.5229], ["O", 0.1764, 0.1054, 0.5639], ["Ti", 0.7601, 0.2014, 0.6465], ["O", 0.7959, 0.5985, 0.6655], ["O", 0.0137, 0.34, 0.5251], ["Ti", 0.2998, 0.0592, 0.5991], ["O", 0.665, 0.6478, 0.3527], ["O", 0.7515, 0.7748, 0.6835], ["Ga", 0.4512, 0.7195, 0.7548], ["Ga", 0.3467, 0.8238, 0.4527], ["Ti", 0.9619, 0.1809, 0.4807], ["O", 0.3712, 0.1585, 0.6721], ["O", 0.9069, 0.3761, 0.6078], ["Ga", 0.8052, 0.5833, 0.5118], ["Ga", 0.8116, 0.6153, 0.3792], ["O", 0.9751, 0.8754, 0.2579], ["Ti", 0.5482, 0.3031, 0.7011], ["O", 0.495, 0.5972, 0.7216], ["O", 0.9215, 0.8857, 0.6015], ["Ga", 0.0817, 0.048, 0.2872], ["O", 0.7116, 0.89, 0.3691], ["Ga", 0.4224, 0.0947, 0.4296], ["O", 0.1579, 0.0604, 0.7933], ["Ti", 0.1158, 0.4161, 0.5929], ["O", 0.6841, 0.7578, 0.2591], ["O", 0.8822, 0.3913, 0.4434], ["O", 0.0642, 0.2916, 0.7721], ["Ti", 0.0996, 0.7098, 0.5522], ["Ti", 0.0185, 0.2146, 0.7024], ["Ga", 0.7186, 0.058, 0.7536], ["Ti", 0.5138, 0.3931, 0.4259], ["O", 0.0689, 0.5076, 0.8222], ["Ga", 0.302, 0.8779, 0.8063], ["Ga", 0.5651, 0.3971, 0.5642], ["Ga", 0.0293, 0.8829, 0.8074], ["Ga", 0.3785, 0.6895, 0.6152], ["O", 0.1121, 0.3736, 0.6639], ["Ga", 0.0465, 0.6308, 0.8663], ["O", 0.0129, 0.6813, 0.6227], ["O", 0.0165, 0.6756, 0.4089], ["Ti", 0.6062, 0.5861, 0.669], ["O", 0.1504, 0.9427, 0.6533], ["O", 0.6142, 0.5169, 0.8407], ["O", 0.4233, 0.984, 0.6092], ["O", 0.6842, 0.1553, 0.5776], ["H", 0.0124, 0.8169, 0.2548], ["H", 0.5831, 0.0976, 0.3462], ["H", 0.7202, 0.7646, 0.2222], ["H", 0.4384, 0.056, 0.3209], ["H", 0.9358, 0.0178, 0.8502], ["H", 0.2677, 0.7172, 0.9234], ["H", 0.9308, 0.1498, 0.8575], ["H", 0.1466, 0.3499, 0.9009]]}, "definitions": "The barrier for holes is the channel's valence edge less the insulator's, and that for electrons is the insulator's conduction edge less the channel's. By our own rule, the glass's valence edge passes over one filled level for every 20 anions, which in oxides usually puts it 0.2 to 0.7 eV under the highest, and with nitrogen can put it further. Its conduction edge passes over up to as many empty levels that are spread over fewer than ten atoms.", "run_times": ["r²SCAN and HSE06 on the channel in our DFT code, 2 runs (3 to 12 atoms): 10 to 58 s each on 16 vCPUs (AMD EPYC).", "melt, quench and vibrations of the glass with PET-MAD, 6 runs (110 atoms): 2,395 to 4,242 s each on 4 vCPUs (AMD EPYC).", "r²SCAN relaxation of the glass in our DFT code, 6 runs (110 atoms): 220 to 949 s each on 16 vCPUs (AMD EPYC, Intel Xeon).", "levels of the glass in our DFT code, once with HSE06 and twice with dielectric-dependent PBE0, 6 runs (110 atoms): 337 to 811 s each on 16 vCPUs (AMD EPYC, Intel Xeon).", "melt and quench of the film with PET-MAD, 16 runs (144 atoms): 2,376 to 3,022 s each on 4 vCPUs (AMD EPYC).", "relaxation of the sheet on the film with PET-MAD and D3, 16 runs (180 atoms): 436 to 710 s each on 4 vCPUs (AMD EPYC).", "r²SCAN+rVV10 relaxation of the stack in our DFT code, 16 runs (180 atoms): 80 to 238 s each on 16 vCPUs (AMD EPYC, Intel Xeon)."]}